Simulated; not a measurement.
{"formula": "Sn2P2Se6", "space_group": "P2_1/c", "property": "relaxed structure and ground state", "method": {"name": "r²SCANh", "program": "dft", "in_general": "The crystal is relaxed with density functional theory in a plane-wave PAW code, using r²SCANh, a hybrid of r²SCAN with a tenth of exact exchange, with spin. DFT starts from a learned potential's guess (PET-MAD or PET-OMat) where that lies near the starting structure, and from the starting structure too where the guess goes far. A few collinear magnetic orders are tried wherever a moment survives, and the relaxation keeps the starting symmetry unless such an order lowers it. All this is at 0 K, for perfectly ordered crystals, without zero-point energy, spin–orbit coupling, a Hubbard U or long-range dispersion forces. Here r²SCAN relaxes each crystal first and searches its magnetic orders. r²SCANh then relaxes it again on a coarser k-mesh, and its energy is corrected to the usual mesh by the change that r²SCAN shows between the two. That leaves an error of about 2 meV per atom in an insulator, and up to 20 in a metal. Where both functionals give a crystal no moments and a gap of over 0.15 eV, and r²SCAN shows that the coarser mesh displaces its structure, that is corrected in the same way."}, "notes": ["Its formula, as written here, counts as 2 formula units."], "caution": "Some of these results are doubtful; see the notes after them.", "values": {"volume_Å3_per_atom": 27.05, "density_g_per_cm3": 4.75, "formation_energy_eV_per_atom": -0.294, "band_gap_eV": 2.04, "least_direct_gap_eV": 2.18, "magnetic_order": "none"}, "structure": {"cell": {"a": 6.877, "b": 7.889, "c": 12.06, "beta": 124.22}, "sites": [["Sn", "4e", 0.2486, 0.1403, 0.292], ["P", "4e", 0.1208, 0.6018, 0.0687], ["Se", "4e", 0.104, 0.1961, 0.9409], ["Se", "4e", 0.2948, 0.6926, 0.9718], ["Se", "4e", 0.3676, 0.0092, 0.7653]], "relaxed_in": "r²SCANh", "starting_structure": "a measured one from the Crystallography Open Database", "before_relaxation": {"space_group": "P2_1/c", "cell": {"a": 6.81, "b": 7.679, "c": 11.706, "beta": 124.47}, "sites": [["Sn", "4e", 0.2158, 0.1251, 0.254], ["P", "4e", 0.1249, 0.6062, 0.0649], ["Se", "4e", 0.1083, 0.1916, 0.944], ["Se", "4e", 0.2862, 0.6979, 0.9585], ["Se", "4e", 0.3787, 0.0075, 0.7693]]}}, "measured": ["Measured at an unlisted temperature: a = 6.810 Å, b = 7.679 Å, c = 11.706 Å and β = 124.47° (Soviet Physics, Crystallography 33, 761, 1988; COD 1540830). The relaxed volume is 7.2% larger. In the measured cell, the relaxed fractional coordinates put the farthest atom 0.39 Å from its measured place."], "notes_on_the_results": {"notes": ["Relaxed Sn₂P₂Se₆ (its formula unit is taken as SnPSe₃): space group P2_1/c, 20 atoms in the primitive cell, 27.05 Å³ per atom, 4.75 g/cm³", "Neighbours: Sn has 5 Se at 2.81 to 3.31 Å [2 more Se at 3.53 to 3.63 Å]. P has 3 Se (2 at 2.18 and 1 at 2.21 Å) and 1 P at 2.23 Å. Se1 has 1 P at 2.18 Å and 1 Sn at 2.81 Å (P–Se–Sn 97°). Se2 has 1 P at 2.21 Å and 2 Sn at 2.84 and 3.31 Å. Se3 has 1 P at 2.18 Å and 2 Sn at 2.95 and 3.30 Å. The shortest Sn–P distance is 3.68 Å.", "DFT ends in this structure from the starting structure. From a learned potential's guess it ends in another form, which isn't clearly lower. The other start was tried in r²SCAN alone.", "Formation energy: −0.294 eV per atom, from grey Sn (space group Fd-3m), black P (space group Cmce; measured enthalpies usually start from red P or else from white P, which lies higher) and trigonal Se (space group P3_121).", "Magnetism: no moments.", "r²SCAN had relaxed the crystal to 27.00 Å³ per atom.", "Band gap (r²SCANh): 2.04 eV, indirect, from a point near k = (0, 0.29, 0) to the zone-boundary point k = (0.5, 0, 0). The least direct gap is 2.18 eV, at the zone-boundary point k = (0.5, 0, 0). On this structure r²SCAN's gap is 1.58 eV, and its least direct gap is 1.70 eV. Here k is in the reciprocal axes of the conventional cell."]}, "run_times": {"this_calculation": ["r²SCAN single point, 3 runs (20 atoms): from 11 s (72 k-points) to 18 s (24 k-points, spin-polarised) on 16 vCPUs, summing to 46 s.", "r²SCAN single point, 2 runs (20 atoms): 8 s (12 k-points) and 21 s (24 k-points, spin-polarised) on 4 vCPUs (AMD EPYC).", "r²SCAN relaxation, 4 runs (20 atoms): from 12 s (72 k-points, 2 steps) to 51 s (24 k-points, 9 steps) on 16 vCPUs (AMD EPYC), summing to 93 s.", "r²SCANh relaxation (20 atoms, 12 k-points, 8 steps): 2.1 min on 16 vCPUs (Intel Xeon).", "r²SCAN single point with band energies, 2 runs (20 atoms, 24 k-points): 11 s (bands at 26 k-points) and 12 s (bands at 54 k-points) on 16 vCPUs (AMD EPYC).", "r²SCANh single point with band energies (20 atoms, 24 k-points, bands at 6 k-points): 34 s on 32 vCPUs (AMD EPYC).", "Together these used 97 vCPU-minutes."]}}